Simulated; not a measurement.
{"material": "amorphous Hf₀.₇Sn₀.₃O₂ on 4H-SiC", "family": "amorphous insulators on GaN and silicon carbide", "design": {"channel": "4H-SiC", "host": "Hf", "guest": "Sn", "share": 0.3, "nitrogen": 0}, "what": "one periodic stack of amorphous Hf₀.₇Sn₀.₃O₂ and 4H-SiC(0001), with two interfaces", "formula": "Hf23Sn10C120H24O78Si120", "method": "Quenched from the melt with the learned potential PET-MAD, and partly relaxed in r²SCAN with the channel's inner planes held. The barriers use this stack's line-up, HSE06 edges for the channel, and dielectric-dependent PBE0 edges for the vibrating glass. The channel is two mirrored halves, whose backs are capped with hydrogen and face each other across a gap.", "check_against_measurements": {"summary": "Barriers for holes were compared with 18 photoemission values from three groups, mostly of simple oxides on GaN. A change of insulator within one group's values was 0.63 eV off, against 1.03 eV for predicting no change, but among the metal oxides alone it was hardly better than predicting no change. Barriers for electrons failed the same check (1.6 eV off, no better than no change), and oxynitrides, the interface's own dipole and the other properties are unchecked.", "properties": {"barrier for holes": {"bar": "missed, with an error in a change of 0.63 eV, where 0.5 was allowed and predicting no change gives 1.03", "least_change_taken_as_resolved": "0.65 eV"}}, "failed": {"barrier for electrons": "an error in a change of 1.63 eV, against a bar of 0.50 and 1.60 for predicting no change"}}, "known_limit": "Against 12 measured cases on GaN and SiC, ten of this method's conduction edges were within about 0.8 eV, as often high as low. MgO's was about 3 eV too low, and that of an oxide of Al and Ti 1.5 eV too high. So a change in the barrier for electrons between insulators was no better than predicting none.", "caveats": ["By our own rule, a cell is partly crystallised if its cations' strongest Bragg peak is over half a perfect crystal's. Glassy ones have 0.15 to 0.4 of it, and some lie between.", "The hybrid's gaps of these glasses can miss those of real films by about 2 eV either way. Silica's is 9.9 eV against a measured 8.9 (Afanas'ev and Stesmans, 2000), and MgO's barriers on GaN are 2.3 eV for holes and 0.1 for electrons, against a measured 1.2 and 2.8 (Supardan and colleagues, 2019)."], "against_photoemission": "This very pair wasn't compared. In the check's HfO₂ on 4H-SiC, the insulator's conduction edge over the channel's valence edge is 0.23 eV above one group's measured value, and the barrier for holes is 0.57 eV above one group's measured value. This design may miss by another amount.", "quench_ps": 13.8, "partly_crystallised": false, "strongest_bragg_peak_of_the_cations": 0.296, "barriers_ev": {"electrons": -0.435, "holes": 2.268}, "r2scan_gap_at_one_k_point_ev": 1.834, "largest_force_left_ev_angstrom": 0.532, "structure_from_learned_potential": {"lattice_angstrom": [[9.228, 5.328, 0.0], [-9.228, 5.328, 0.0], [0.0, 0.0, 44.135]], "sites_fractional": [["Si", 0.9953, 0.499, 0.6211], ["Si", 0.1692, 0.8355, 0.6207], ["Si", 0.9969, 0.9966, 0.6219], ["Si", 0.1608, 0.3292, 0.6223], ["Si", 0.3293, 0.6627, 0.6217], ["Si", 0.3331, 0.1668, 0.6202], ["Si", 0.4965, 0.5005, 0.6213], ["Si", 0.6623, 0.8301, 0.6221], ["Si", 0.4987, 0.9974, 0.6196], ["Si", 0.6653, 0.3333, 0.6216], ["Si", 0.8324, 0.6665, 0.6218], ["Si", 0.8306, 0.167, 0.6222], ["C", 0.1645, 0.6655, 0.6073], ["C", 0.3334, 1.0, 0.6058], ["C", 0.1632, 0.1644, 0.6072], ["C", 0.3276, 0.4965, 0.6071], ["C", 0.4964, 0.8282, 0.6068], ["C", 0.4996, 0.3347, 0.6071], ["C", 0.6658, 0.6666, 0.6071], ["C", 0.8302, 0.999, 0.6079], ["C", 0.6657, 0.1665, 0.6068], ["C", 0.8312, 0.5002, 0.6068], ["C", 0.0002, 0.8328, 0.6072], ["C", 0.9964, 0.3325, 0.6074], ["Si", 0.1663, 0.6663, 0.5642], ["Si", 0.3332, 0.9999, 0.5636], ["Si", 0.1657, 0.1663, 0.5643], ["Si", 0.332, 0.4993, 0.5643], ["Si", 0.4994, 0.8319, 0.564], ["Si", 0.5002, 0.3338, 0.5642], ["Si", 0.6666, 0.6669, 0.5643], ["Si", 0.8327, 0.9999, 0.5646], ["Si", 0.6669, 0.1669, 0.5641], ["Si", 0.8329, 0.5001, 0.5641], ["Si", 1.0, 0.8334, 0.5642], ["Si", 0.9992, 0.333, 0.5643], ["C", 0.1667, 0.5, 0.5497], ["C", 0.3333, 0.8333, 0.5497], ["C", 0.1667, 1.0, 0.5497], ["C", 0.3333, 0.3333, 0.5497], ["C", 0.5, 0.6667, 0.5497], ["C", 0.5, 0.1667, 0.5497], ["C", 0.6667, 0.5, 0.5497], ["C", 0.8333, 0.8333, 0.5497], ["C", 0.6667, 1.0, 0.5497], ["C", 0.8333, 0.3333, 0.5497], ["C", 0.0, 0.6667, 0.5497], ["C", 0.0, 0.1667, 0.5497], ["Si", 0.1667, 0.5, 0.5068], ["Si", 0.3333, 0.8333, 0.5068], ["Si", 0.1667, 1.0, 0.5068], ["Si", 0.3333, 0.3333, 0.5068], ["Si", 0.5, 0.6667, 0.5068], ["Si", 0.5, 0.1667, 0.5068], ["Si", 0.6667, 0.5, 0.5068], ["Si", 0.8333, 0.8333, 0.5068], ["Si", 0.6667, 1.0, 0.5068], ["Si", 0.8333, 0.3333, 0.5068], ["Si", 0.0, 0.6667, 0.5068], ["Si", 0.0, 0.1667, 0.5068], ["C", 0.1667, 0.6667, 0.4925], ["C", 0.3333, 0.0, 0.4925], ["C", 0.1667, 0.1667, 0.4925], ["C", 0.3333, 0.5, 0.4925], ["C", 0.5, 0.8333, 0.4925], ["C", 0.5, 0.3333, 0.4925], ["C", 0.6667, 0.6667, 0.4925], ["C", 0.8333, 0.0, 0.4925], ["C", 0.6667, 0.1667, 0.4925], ["C", 0.8333, 0.5, 0.4925], ["C", 0.0, 0.8333, 0.4925], ["C", 0.0, 0.3333, 0.4925], ["Si", 0.1667, 0.6667, 0.4498], ["Si", 0.3333, 0.0, 0.4498], ["Si", 0.1667, 0.1667, 0.4498], ["Si", 0.3333, 0.5, 0.4498], ["Si", 0.5, 0.8333, 0.4498], ["Si", 0.5, 0.3333, 0.4498], ["Si", 0.6667, 0.6667, 0.4498], ["Si", 0.8333, 0.0, 0.4498], ["Si", 0.6667, 0.1667, 0.4498], ["Si", 0.8333, 0.5, 0.4498], ["Si", 0.0, 0.8333, 0.4498], ["Si", 0.0, 0.3333, 0.4498], ["C", 1.0, 0.5, 0.4356], ["C", 0.1667, 0.8333, 0.4356], ["C", 0.0, 0.0, 0.4356], ["C", 0.1667, 0.3333, 0.4356], ["C", 0.3333, 0.6667, 0.4356], ["C", 0.3333, 0.1667, 0.4356], ["C", 0.5, 0.5, 0.4356], ["C", 0.6667, 0.8333, 0.4356], ["C", 0.5, 1.0, 0.4356], ["C", 0.6667, 0.3333, 0.4356], ["C", 0.8333, 0.6667, 0.4356], ["C", 0.8333, 0.1667, 0.4356], ["Si", 1.0, 0.5, 0.3927], ["Si", 0.1667, 0.8333, 0.3927], ["Si", 0.0, 0.0, 0.3927], ["Si", 0.1667, 0.3333, 0.3927], ["Si", 0.3333, 0.6667, 0.3927], ["Si", 0.3333, 0.1667, 0.3927], ["Si", 0.5, 0.5, 0.3927], ["Si", 0.6667, 0.8333, 0.3927], ["Si", 0.5, 1.0, 0.3927], ["Si", 0.6667, 0.3333, 0.3927], ["Si", 0.8333, 0.6667, 0.3927], ["Si", 0.8333, 0.1667, 0.3927], ["C", 0.1667, 0.6667, 0.3784], ["C", 0.3333, 0.0, 0.3784], ["C", 0.1667, 0.1667, 0.3784], ["C", 0.3333, 0.5, 0.3784], ["C", 0.5, 0.8333, 0.3784], ["C", 0.5, 0.3333, 0.3784], ["C", 0.6667, 0.6667, 0.3784], ["C", 0.8333, 0.0, 0.3784], ["C", 0.6667, 0.1667, 0.3784], ["C", 0.8333, 0.5, 0.3784], ["C", 0.0, 0.8333, 0.3784], ["C", 0.0, 0.3333, 0.3784], ["H", 0.1667, 0.6667, 0.3542], ["H", 0.3333, 0.0, 0.3542], ["H", 0.1667, 0.1667, 0.3542], ["H", 0.3333, 0.5, 0.3542], ["H", 0.5, 0.8333, 0.3542], ["H", 0.5, 0.3333, 0.3542], ["H", 0.6667, 0.6667, 0.3542], ["H", 0.8333, 0.0, 0.3542], ["H", 0.6667, 0.1667, 0.3542], ["H", 0.8333, 0.5, 0.3542], ["H", 0.0, 0.8333, 0.3542], ["H", 0.0, 0.3333, 0.3542], ["Si", 0.0024, 0.5053, 0.0004], ["Si", 0.1686, 0.8372, 0.0008], ["Si", 0.0033, 0.0045, 0.9994], ["Si", 0.1676, 0.336, 0.0005], ["Si", 0.3343, 0.6699, 0.9993], ["Si", 0.3382, 0.1727, 0.0012], ["Si", 0.5019, 0.5046, 0.9993], ["Si", 0.6715, 0.8419, 0.9991], ["Si", 0.5022, 0.0029, 0.9999], ["Si", 0.669, 0.3422, 0.999], ["Si", 0.8313, 0.669, 0.9982], ["Si", 0.8363, 0.1748, 0.0005], ["C", 0.169, 0.671, 0.0142], ["C", 0.3357, 0.003, 0.0146], ["C", 0.1687, 0.1696, 0.0145], ["C", 0.3348, 0.5037, 0.0135], ["C", 0.5017, 0.8361, 0.0139], ["C", 0.5034, 0.3394, 0.0143], ["C", 0.668, 0.6723, 0.0135], ["C", 0.8382, 0.0074, 0.0138], ["C", 0.6674, 0.1723, 0.0135], ["C", 0.8351, 0.5053, 0.0141], ["C", 0.9999, 0.8354, 0.0131], ["C", 0.0021, 0.3383, 0.0147], ["Si", 0.1671, 0.6674, 0.057], ["Si", 0.3339, 0.0003, 0.0572], ["Si", 0.1667, 0.1669, 0.0571], ["Si", 0.3339, 0.5009, 0.0567], ["Si", 0.5002, 0.8334, 0.0567], ["Si", 0.501, 0.3346, 0.057], ["Si", 0.6669, 0.6677, 0.0564], ["Si", 0.8344, 0.0013, 0.0568], ["Si", 0.6666, 0.1677, 0.0567], ["Si", 0.8334, 0.5011, 0.0567], ["Si", 0.9995, 0.8332, 0.0565], ["Si", 0.0001, 0.3339, 0.0572], ["C", 0.1667, 0.5, 0.0712], ["C", 0.3333, 0.8333, 0.0712], ["C", 0.1667, 1.0, 0.0712], ["C", 0.3333, 0.3333, 0.0712], ["C", 0.5, 0.6667, 0.0712], ["C", 0.5, 0.1667, 0.0712], ["C", 0.6667, 0.5, 0.0712], ["C", 0.8333, 0.8333, 0.0712], ["C", 0.6667, 1.0, 0.0712], ["C", 0.8333, 0.3333, 0.0712], ["C", 0.0, 0.6667, 0.0712], ["C", 0.0, 0.1667, 0.0712], ["Si", 0.1667, 0.5, 0.1141], ["Si", 0.3333, 0.8333, 0.1141], ["Si", 0.1667, 1.0, 0.1141], ["Si", 0.3333, 0.3333, 0.1141], ["Si", 0.5, 0.6667, 0.1141], ["Si", 0.5, 0.1667, 0.1141], ["Si", 0.6667, 0.5, 0.1141], ["Si", 0.8333, 0.8333, 0.1141], ["Si", 0.6667, 1.0, 0.1141], ["Si", 0.8333, 0.3333, 0.1141], ["Si", 0.0, 0.6667, 0.1141], ["Si", 0.0, 0.1667, 0.1141], ["C", 0.1667, 0.6667, 0.1284], ["C", 0.3333, 0.0, 0.1284], ["C", 0.1667, 0.1667, 0.1284], ["C", 0.3333, 0.5, 0.1284], ["C", 0.5, 0.8333, 0.1284], ["C", 0.5, 0.3333, 0.1284], ["C", 0.6667, 0.6667, 0.1284], ["C", 0.8333, 0.0, 0.1284], ["C", 0.6667, 0.1667, 0.1284], ["C", 0.8333, 0.5, 0.1284], ["C", 0.0, 0.8333, 0.1284], ["C", 0.0, 0.3333, 0.1284], ["Si", 0.1667, 0.6667, 0.1712], ["Si", 0.3333, 0.0, 0.1712], ["Si", 0.1667, 0.1667, 0.1712], ["Si", 0.3333, 0.5, 0.1712], ["Si", 0.5, 0.8333, 0.1712], ["Si", 0.5, 0.3333, 0.1712], ["Si", 0.6667, 0.6667, 0.1712], ["Si", 0.8333, 0.0, 0.1712], ["Si", 0.6667, 0.1667, 0.1712], ["Si", 0.8333, 0.5, 0.1712], ["Si", 0.0, 0.8333, 0.1712], ["Si", 0.0, 0.3333, 0.1712], ["C", 1.0, 0.5, 0.1853], ["C", 0.1667, 0.8333, 0.1853], ["C", 0.0, 0.0, 0.1853], ["C", 0.1667, 0.3333, 0.1853], ["C", 0.3333, 0.6667, 0.1853], ["C", 0.3333, 0.1667, 0.1853], ["C", 0.5, 0.5, 0.1853], ["C", 0.6667, 0.8333, 0.1853], ["C", 0.5, 1.0, 0.1853], ["C", 0.6667, 0.3333, 0.1853], ["C", 0.8333, 0.6667, 0.1853], ["C", 0.8333, 0.1667, 0.1853], ["Si", 1.0, 0.5, 0.2282], ["Si", 0.1667, 0.8333, 0.2282], ["Si", 0.0, 0.0, 0.2282], ["Si", 0.1667, 0.3333, 0.2282], ["Si", 0.3333, 0.6667, 0.2282], ["Si", 0.3333, 0.1667, 0.2282], ["Si", 0.5, 0.5, 0.2282], ["Si", 0.6667, 0.8333, 0.2282], ["Si", 0.5, 1.0, 0.2282], ["Si", 0.6667, 0.3333, 0.2282], ["Si", 0.8333, 0.6667, 0.2282], ["Si", 0.8333, 0.1667, 0.2282], ["C", 0.1667, 0.6667, 0.2425], ["C", 0.3333, 0.0, 0.2425], ["C", 0.1667, 0.1667, 0.2425], ["C", 0.3333, 0.5, 0.2425], ["C", 0.5, 0.8333, 0.2425], ["C", 0.5, 0.3333, 0.2425], ["C", 0.6667, 0.6667, 0.2425], ["C", 0.8333, 0.0, 0.2425], ["C", 0.6667, 0.1667, 0.2425], ["C", 0.8333, 0.5, 0.2425], ["C", 0.0, 0.8333, 0.2425], ["C", 0.0, 0.3333, 0.2425], ["H", 0.1667, 0.6667, 0.2667], ["H", 0.3333, 0.0, 0.2667], ["H", 0.1667, 0.1667, 0.2667], ["H", 0.3333, 0.5, 0.2667], ["H", 0.5, 0.8333, 0.2667], ["H", 0.5, 0.3333, 0.2667], ["H", 0.6667, 0.6667, 0.2667], ["H", 0.8333, 0.0, 0.2667], ["H", 0.6667, 0.1667, 0.2667], ["H", 0.8333, 0.5, 0.2667], ["H", 0.0, 0.8333, 0.2667], ["H", 0.0, 0.3333, 0.2667], ["O", 0.1037, 0.6923, 0.7651], ["O", 0.3551, 0.4844, 0.9042], ["Hf", 0.9333, 0.2035, 0.8586], ["Hf", 0.6394, 0.0056, 0.6891], ["O", 0.9638, 0.5535, 0.8285], ["Hf", 0.3259, 0.29, 0.8724], ["O", 0.1618, 0.3345, 0.9638], ["O", 0.9651, 0.0238, 0.8489], ["O", 0.7434, 0.1839, 0.716], ["O", 0.5088, 0.3423, 0.8956], ["O", 0.2394, 0.4093, 0.7698], ["Sn", 0.6399, 0.5235, 0.7485], ["O", 0.354, 0.4039, 0.713], ["O", 0.8293, 0.1696, 0.6603], ["O", 0.1525, 0.3275, 0.8683], ["O", 0.8307, 0.1882, 0.9628], ["O", 0.986, 0.9869, 0.6593], ["O", 0.487, 0.5133, 0.6574], ["O", 0.6111, 0.2184, 0.7944], ["Hf", 0.5674, 0.0234, 0.8144], ["O", 0.9783, 0.3385, 0.9062], ["O", 0.6892, 0.4429, 0.8447], ["O", 0.5221, 0.8612, 0.9139], ["O", 0.4647, 0.3301, 0.7602], ["O", 0.7912, 0.7311, 0.8387], ["Hf", 0.8041, 0.3653, 0.6938], ["O", 0.7974, 0.4806, 0.9031], ["Hf", 0.1459, 0.7267, 0.811], ["Hf", 0.3002, 0.9196, 0.868], ["Sn", 0.8828, 0.6224, 0.8627], ["O", 0.0117, 0.0053, 0.9619], ["O", 0.2971, 0.9729, 0.9131], ["O", 0.8377, 0.677, 0.6587], ["Hf", 0.2546, 0.2544, 0.7443], ["O", 0.2998, 0.071, 0.7471], ["O", 0.1855, 0.8267, 0.7132], ["O", 0.6792, 0.1868, 0.9134], ["Hf", 0.4342, 0.5898, 0.6931], ["Hf", 0.8102, 0.8609, 0.8771], ["O", 0.5165, 0.0843, 0.8569], ["O", 0.0427, 0.2621, 0.7321], ["O", 0.3456, 0.8695, 0.8263], ["Sn", 0.6445, 0.2808, 0.8764], ["O", 0.9154, 0.3584, 0.7754], ["Hf", 0.6983, 0.0187, 0.933], ["Hf", 0.1603, 0.3509, 0.9201], ["O", 0.5165, 0.99, 0.7669], ["O", 0.0845, 0.108, 0.7771], ["Hf", 0.287, 0.0226, 0.6901], ["O", 0.9142, 0.7704, 0.8947], ["Hf", 0.8473, 0.3679, 0.935], ["Sn", 0.1854, 0.0337, 0.9397], ["O", 0.8233, 0.9898, 0.7021], ["O", 0.3178, 0.6541, 0.6598], ["Sn", 0.1278, 0.0652, 0.8202], ["Hf", 0.8174, 0.8033, 0.6898], ["Hf", 0.9207, 0.1627, 0.777], ["O", 0.2569, 0.5938, 0.7175], ["Sn", 0.2436, 0.4275, 0.8152], ["O", 0.5245, 0.8166, 0.7142], ["Hf", 0.1525, 0.6549, 0.6874], ["O", 0.5096, 0.5037, 0.9623], ["O", 0.688, 0.8709, 0.9629], ["O", 0.6141, 0.8188, 0.8569], ["O", 0.2863, 0.7321, 0.8914], ["O", 0.9995, 0.5012, 0.9635], ["O", 0.5034, 0.9899, 0.6561], ["O", 0.7723, 0.549, 0.782], ["O", 0.251, 0.0788, 0.8591], ["O", 0.6362, 0.6411, 0.7122], ["O", 0.5779, 0.6478, 0.7728], ["Hf", 0.6562, 0.5414, 0.9315], ["O", 0.8304, 0.0427, 0.8968], ["O", 0.3449, 0.1755, 0.9646], ["O", 0.3245, 0.6692, 0.962], ["O", 0.6382, 0.6838, 0.904], ["O", 0.4786, 0.0741, 0.7068], ["O", 0.8119, 0.2933, 0.852], ["O", 0.5048, 0.9944, 0.9624], ["O", 0.1397, 0.3129, 0.6591], ["O", 0.2075, 0.582, 0.7998], ["O", 0.674, 0.3802, 0.7248], ["O", 0.3336, 0.1581, 0.6566], ["O", 0.9883, 0.5113, 0.7158], ["O", 0.7872, 0.9711, 0.7618], ["Hf", 0.1117, 0.5008, 0.7532], ["Sn", 0.6075, 0.6922, 0.8189], ["O", 0.6567, 0.8283, 0.6598], ["O", 0.9914, 0.503, 0.6588], ["O", 0.185, 0.8398, 0.6582], ["O", 0.1789, 0.8487, 0.9628], ["O", 0.7778, 0.0897, 0.8158], ["Hf", 0.4554, 0.6847, 0.8861], ["Hf", 0.0152, 0.1626, 0.6901], ["Hf", 0.0995, 0.8718, 0.75], ["O", 0.5369, 0.8191, 0.802], ["O", 0.6786, 0.3371, 0.6583], ["O", 0.0379, 0.267, 0.8172], ["O", 0.4221, 0.5495, 0.8426], ["O", 0.1117, 0.8948, 0.7976], ["Hf", 0.5264, 0.1737, 0.7478], ["O", 0.8122, 0.6586, 0.9611], ["O", 0.681, 0.3627, 0.9616], ["O", 0.1523, 0.0987, 0.7082], ["Sn", 0.3381, 0.8296, 0.9365], ["Sn", 0.5813, 0.8407, 0.7575], ["Sn", 0.7889, 0.4007, 0.8066], ["O", 0.3009, 0.2753, 0.8242], ["O", 0.1882, 0.1808, 0.9102], ["O", 0.9191, 0.7983, 0.7273], ["O", 0.0993, 0.7839, 0.8536]]}, "structure_after_r2scan": {"lattice_angstrom": [[9.228, 5.328, 0.0], [-9.228, 5.328, 0.0], [0.0, 0.0, 44.135]], "sites_fractional": [["Si", 0.9952, 0.4956, 0.6207], ["Si", 0.1695, 0.8316, 0.6201], ["Si", 0.997, 0.9926, 0.621], ["Si", 0.163, 0.3274, 0.6214], ["Si", 0.3294, 0.6597, 0.6217], ["Si", 0.3334, 0.1623, 0.6206], ["Si", 0.4962, 0.4969, 0.6211], ["Si", 0.663, 0.8277, 0.6218], ["Si", 0.5006, 0.9951, 0.6196], ["Si", 0.6663, 0.3306, 0.6219], ["Si", 0.8327, 0.6637, 0.6215], ["Si", 0.8303, 0.1645, 0.6224], ["C", 0.1646, 0.6622, 0.6072], ["C", 0.3344, 0.997, 0.6059], ["C", 0.1644, 0.1616, 0.6072], ["C", 0.3288, 0.4948, 0.6069], ["C", 0.4968, 0.8258, 0.6069], ["C", 0.4997, 0.3314, 0.6076], ["C", 0.6657, 0.6638, 0.6073], ["C", 0.8305, 0.9971, 0.608], ["C", 0.6665, 0.1646, 0.6069], ["C", 0.8312, 0.4976, 0.6069], ["C", 0.0005, 0.8297, 0.6069], ["C", 0.9968, 0.3294, 0.6075], ["Si", 0.1664, 0.6657, 0.564], ["Si", 0.3335, 0.9995, 0.5636], ["Si", 0.1662, 0.1657, 0.5642], ["Si", 0.3322, 0.4991, 0.5641], ["Si", 0.4993, 0.8313, 0.564], ["Si", 0.5003, 0.3332, 0.5644], ["Si", 0.6665, 0.6663, 0.5643], ["Si", 0.8325, 0.9997, 0.5645], ["Si", 0.6671, 0.1666, 0.5641], ["Si", 0.8327, 0.4996, 0.5641], ["Si", 0.0002, 0.8327, 0.564], ["Si", 0.999, 0.3323, 0.5642], ["C", 0.1667, 0.5, 0.5497], ["C", 0.3333, 0.8333, 0.5497], ["C", 0.1667, 1.0, 0.5497], ["C", 0.3333, 0.3333, 0.5497], ["C", 0.5, 0.6667, 0.5497], ["C", 0.5, 0.1667, 0.5497], ["C", 0.6667, 0.5, 0.5497], ["C", 0.8333, 0.8333, 0.5497], ["C", 0.6667, 1.0, 0.5497], ["C", 0.8333, 0.3333, 0.5497], ["C", 0.0, 0.6667, 0.5497], ["C", 0.0, 0.1667, 0.5497], ["Si", 0.1667, 0.5, 0.5068], ["Si", 0.3333, 0.8333, 0.5068], ["Si", 0.1667, 1.0, 0.5068], ["Si", 0.3333, 0.3333, 0.5068], ["Si", 0.5, 0.6667, 0.5068], ["Si", 0.5, 0.1667, 0.5068], ["Si", 0.6667, 0.5, 0.5068], ["Si", 0.8333, 0.8333, 0.5068], ["Si", 0.6667, 1.0, 0.5068], ["Si", 0.8333, 0.3333, 0.5068], ["Si", 0.0, 0.6667, 0.5068], ["Si", 0.0, 0.1667, 0.5068], ["C", 0.1667, 0.6667, 0.4925], ["C", 0.3333, 0.0, 0.4925], ["C", 0.1667, 0.1667, 0.4925], ["C", 0.3333, 0.5, 0.4925], ["C", 0.5, 0.8333, 0.4925], ["C", 0.5, 0.3333, 0.4925], ["C", 0.6667, 0.6667, 0.4925], ["C", 0.8333, 0.0, 0.4925], ["C", 0.6667, 0.1667, 0.4925], ["C", 0.8333, 0.5, 0.4925], ["C", 0.0, 0.8333, 0.4925], ["C", 0.0, 0.3333, 0.4925], ["Si", 0.1667, 0.6667, 0.4498], ["Si", 0.3333, 0.0, 0.4498], ["Si", 0.1667, 0.1667, 0.4498], ["Si", 0.3333, 0.5, 0.4498], ["Si", 0.5, 0.8333, 0.4498], ["Si", 0.5, 0.3333, 0.4498], ["Si", 0.6667, 0.6667, 0.4498], ["Si", 0.8333, 0.0, 0.4498], ["Si", 0.6667, 0.1667, 0.4498], ["Si", 0.8333, 0.5, 0.4498], ["Si", 0.0, 0.8333, 0.4498], ["Si", 0.0, 0.3333, 0.4498], ["C", 1.0, 0.5, 0.4356], ["C", 0.1667, 0.8333, 0.4356], ["C", 0.0, 0.0, 0.4356], ["C", 0.1667, 0.3333, 0.4356], ["C", 0.3333, 0.6667, 0.4356], ["C", 0.3333, 0.1667, 0.4356], ["C", 0.5, 0.5, 0.4356], ["C", 0.6667, 0.8333, 0.4356], ["C", 0.5, 1.0, 0.4356], ["C", 0.6667, 0.3333, 0.4356], ["C", 0.8333, 0.6667, 0.4356], ["C", 0.8333, 0.1667, 0.4356], ["Si", 1.0, 0.5, 0.3927], ["Si", 0.1667, 0.8333, 0.3927], ["Si", 0.0, 0.0, 0.3927], ["Si", 0.1667, 0.3333, 0.3927], ["Si", 0.3333, 0.6667, 0.3927], ["Si", 0.3333, 0.1667, 0.3927], ["Si", 0.5, 0.5, 0.3927], ["Si", 0.6667, 0.8333, 0.3927], ["Si", 0.5, 1.0, 0.3927], ["Si", 0.6667, 0.3333, 0.3927], ["Si", 0.8333, 0.6667, 0.3927], ["Si", 0.8333, 0.1667, 0.3927], ["C", 0.1667, 0.6667, 0.3784], ["C", 0.3333, 0.0, 0.3784], ["C", 0.1667, 0.1667, 0.3784], ["C", 0.3333, 0.5, 0.3784], ["C", 0.5, 0.8333, 0.3784], ["C", 0.5, 0.3333, 0.3784], ["C", 0.6667, 0.6667, 0.3784], ["C", 0.8333, 0.0, 0.3784], ["C", 0.6667, 0.1667, 0.3784], ["C", 0.8333, 0.5, 0.3784], ["C", 0.0, 0.8333, 0.3784], ["C", 0.0, 0.3333, 0.3784], ["H", 0.1667, 0.6667, 0.3542], ["H", 0.3333, 0.0, 0.3542], ["H", 0.1667, 0.1667, 0.3542], ["H", 0.3333, 0.5, 0.3542], ["H", 0.5, 0.8333, 0.3542], ["H", 0.5, 0.3333, 0.3542], ["H", 0.6667, 0.6667, 0.3542], ["H", 0.8333, 0.0, 0.3542], ["H", 0.6667, 0.1667, 0.3542], ["H", 0.8333, 0.5, 0.3542], ["H", 0.0, 0.8333, 0.3542], ["H", 0.0, 0.3333, 0.3542], ["Si", 0.0017, 0.5035, 0.9991], ["Si", 0.1671, 0.8375, 0.0014], ["Si", 0.0017, 0.0046, 0.9999], ["Si", 0.168, 0.3359, 1.0], ["Si", 0.3357, 0.67, 0.998], ["Si", 0.3369, 0.1726, 0.0007], ["Si", 0.5049, 0.5054, 0.9982], ["Si", 0.6693, 0.84, 0.0001], ["Si", 0.5008, 0.0025, 0.0005], ["Si", 0.6696, 0.3426, 0.9985], ["Si", 0.8347, 0.6719, 0.9995], ["Si", 0.8346, 0.1732, 0.0001], ["C", 0.1689, 0.6699, 0.0131], ["C", 0.3349, 0.0036, 0.0145], ["C", 0.1683, 0.17, 0.0144], ["C", 0.3362, 0.5039, 0.0125], ["C", 0.5002, 0.8351, 0.0141], ["C", 0.5032, 0.3389, 0.0136], ["C", 0.6687, 0.672, 0.0137], ["C", 0.8364, 0.0066, 0.0139], ["C", 0.6672, 0.1723, 0.0132], ["C", 0.8364, 0.5056, 0.0137], ["C", 0.0005, 0.8371, 0.014], ["C", 0.0018, 0.3374, 0.0139], ["Si", 0.1669, 0.6669, 0.0566], ["Si", 0.3338, 0.0006, 0.0572], ["Si", 0.1667, 0.1671, 0.057], ["Si", 0.3344, 0.501, 0.0562], ["Si", 0.4996, 0.8329, 0.0568], ["Si", 0.5009, 0.3345, 0.0566], ["Si", 0.6667, 0.6672, 0.0566], ["Si", 0.8342, 0.0014, 0.0569], ["Si", 0.6665, 0.1679, 0.0566], ["Si", 0.8337, 0.5008, 0.0566], ["Si", 0.9997, 0.8336, 0.057], ["Si", 0.0, 0.3338, 0.0568], ["C", 0.1667, 0.5, 0.0712], ["C", 0.3333, 0.8333, 0.0712], ["C", 0.1667, 1.0, 0.0712], ["C", 0.3333, 0.3333, 0.0712], ["C", 0.5, 0.6667, 0.0712], ["C", 0.5, 0.1667, 0.0712], ["C", 0.6667, 0.5, 0.0712], ["C", 0.8333, 0.8333, 0.0712], ["C", 0.6667, 1.0, 0.0712], ["C", 0.8333, 0.3333, 0.0712], ["C", 0.0, 0.6667, 0.0712], ["C", 0.0, 0.1667, 0.0712], ["Si", 0.1667, 0.5, 0.1141], ["Si", 0.3333, 0.8333, 0.1141], ["Si", 0.1667, 1.0, 0.1141], ["Si", 0.3333, 0.3333, 0.1141], ["Si", 0.5, 0.6667, 0.1141], ["Si", 0.5, 0.1667, 0.1141], ["Si", 0.6667, 0.5, 0.1141], ["Si", 0.8333, 0.8333, 0.1141], ["Si", 0.6667, 1.0, 0.1141], ["Si", 0.8333, 0.3333, 0.1141], ["Si", 0.0, 0.6667, 0.1141], ["Si", 0.0, 0.1667, 0.1141], ["C", 0.1667, 0.6667, 0.1284], ["C", 0.3333, 0.0, 0.1284], ["C", 0.1667, 0.1667, 0.1284], ["C", 0.3333, 0.5, 0.1284], ["C", 0.5, 0.8333, 0.1284], ["C", 0.5, 0.3333, 0.1284], ["C", 0.6667, 0.6667, 0.1284], ["C", 0.8333, 0.0, 0.1284], ["C", 0.6667, 0.1667, 0.1284], ["C", 0.8333, 0.5, 0.1284], ["C", 0.0, 0.8333, 0.1284], ["C", 0.0, 0.3333, 0.1284], ["Si", 0.1667, 0.6667, 0.1712], ["Si", 0.3333, 0.0, 0.1712], ["Si", 0.1667, 0.1667, 0.1712], ["Si", 0.3333, 0.5, 0.1712], ["Si", 0.5, 0.8333, 0.1712], ["Si", 0.5, 0.3333, 0.1712], ["Si", 0.6667, 0.6667, 0.1712], ["Si", 0.8333, 0.0, 0.1712], ["Si", 0.6667, 0.1667, 0.1712], ["Si", 0.8333, 0.5, 0.1712], ["Si", 0.0, 0.8333, 0.1712], ["Si", 0.0, 0.3333, 0.1712], ["C", 1.0, 0.5, 0.1853], ["C", 0.1667, 0.8333, 0.1853], ["C", 0.0, 0.0, 0.1853], ["C", 0.1667, 0.3333, 0.1853], ["C", 0.3333, 0.6667, 0.1853], ["C", 0.3333, 0.1667, 0.1853], ["C", 0.5, 0.5, 0.1853], ["C", 0.6667, 0.8333, 0.1853], ["C", 0.5, 1.0, 0.1853], ["C", 0.6667, 0.3333, 0.1853], ["C", 0.8333, 0.6667, 0.1853], ["C", 0.8333, 0.1667, 0.1853], ["Si", 1.0, 0.5, 0.2282], ["Si", 0.1667, 0.8333, 0.2282], ["Si", 0.0, 0.0, 0.2282], ["Si", 0.1667, 0.3333, 0.2282], ["Si", 0.3333, 0.6667, 0.2282], ["Si", 0.3333, 0.1667, 0.2282], ["Si", 0.5, 0.5, 0.2282], ["Si", 0.6667, 0.8333, 0.2282], ["Si", 0.5, 1.0, 0.2282], ["Si", 0.6667, 0.3333, 0.2282], ["Si", 0.8333, 0.6667, 0.2282], ["Si", 0.8333, 0.1667, 0.2282], ["C", 0.1667, 0.6667, 0.2425], ["C", 0.3333, 0.0, 0.2425], ["C", 0.1667, 0.1667, 0.2425], ["C", 0.3333, 0.5, 0.2425], ["C", 0.5, 0.8333, 0.2425], ["C", 0.5, 0.3333, 0.2425], ["C", 0.6667, 0.6667, 0.2425], ["C", 0.8333, 0.0, 0.2425], ["C", 0.6667, 0.1667, 0.2425], ["C", 0.8333, 0.5, 0.2425], ["C", 0.0, 0.8333, 0.2425], ["C", 0.0, 0.3333, 0.2425], ["H", 0.1667, 0.6667, 0.2667], ["H", 0.3333, 0.0, 0.2667], ["H", 0.1667, 0.1667, 0.2667], ["H", 0.3333, 0.5, 0.2667], ["H", 0.5, 0.8333, 0.2667], ["H", 0.5, 0.3333, 0.2667], ["H", 0.6667, 0.6667, 0.2667], ["H", 0.8333, 0.0, 0.2667], ["H", 0.6667, 0.1667, 0.2667], ["H", 0.8333, 0.5, 0.2667], ["H", 0.0, 0.8333, 0.2667], ["H", 0.0, 0.3333, 0.2667], ["O", 0.1018, 0.6762, 0.7652], ["O", 0.3207, 0.4535, 0.8992], ["Hf", 0.8913, 0.153, 0.8598], ["Hf", 0.633, 0.9838, 0.6899], ["O", 0.9374, 0.5276, 0.8267], ["Hf", 0.2978, 0.2554, 0.8649], ["O", 0.163, 0.3312, 0.963], ["O", 0.9396, 0.9778, 0.8519], ["O", 0.7275, 0.1546, 0.7204], ["O", 0.4698, 0.2958, 0.8877], ["O", 0.1885, 0.3551, 0.7683], ["Sn", 0.6246, 0.4914, 0.7463], ["O", 0.3588, 0.3916, 0.717], ["O", 0.8291, 0.1652, 0.6616], ["O", 0.1164, 0.2922, 0.8585], ["O", 0.8236, 0.1811, 0.9621], ["O", 0.984, 0.9787, 0.6585], ["O", 0.4838, 0.5045, 0.6575], ["O", 0.6113, 0.1689, 0.7936], ["Hf", 0.5392, 0.9733, 0.8178], ["O", 0.9631, 0.3123, 0.9043], ["O", 0.6665, 0.4117, 0.8422], ["O", 0.5045, 0.8787, 0.912], ["O", 0.4618, 0.2961, 0.7613], ["O", 0.7495, 0.6983, 0.8353], ["Hf", 0.8, 0.339, 0.6938], ["O", 0.777, 0.4587, 0.9011], ["Hf", 0.1244, 0.6943, 0.8116], ["Hf", 0.2683, 0.8967, 0.8688], ["Sn", 0.8488, 0.5957, 0.8598], ["O", 0.0051, 0.0052, 0.9623], ["O", 0.2822, 0.9709, 0.9126], ["O", 0.8371, 0.6728, 0.6585], ["Hf", 0.2561, 0.2279, 0.7459], ["O", 0.2918, 0.0438, 0.746], ["O", 0.1671, 0.8086, 0.7122], ["O", 0.674, 0.1754, 0.912], ["Hf", 0.4233, 0.5674, 0.6935], ["Hf", 0.7478, 0.8261, 0.8731], ["O", 0.4874, 0.0548, 0.8563], ["O", 0.0246, 0.2594, 0.7248], ["O", 0.3184, 0.8326, 0.8288], ["Sn", 0.6222, 0.2515, 0.8748], ["O", 0.9027, 0.3283, 0.7734], ["Hf", 0.687, 0.0053, 0.9339], ["Hf", 0.1411, 0.3243, 0.9199], ["O", 0.468, 0.9367, 0.7679], ["O", 0.0514, 0.0497, 0.7667], ["Hf", 0.2822, 0.006, 0.6899], ["O", 0.8371, 0.7169, 0.8932], ["Hf", 0.8395, 0.3573, 0.9336], ["Sn", 0.1763, 0.0344, 0.9396], ["O", 0.8284, 0.9825, 0.7048], ["O", 0.3159, 0.6467, 0.6599], ["Sn", 0.0646, 0.0194, 0.816], ["Hf", 0.8079, 0.7882, 0.6902], ["Hf", 0.9108, 0.14, 0.7626], ["O", 0.2468, 0.5763, 0.7176], ["Sn", 0.1795, 0.3613, 0.814], ["O", 0.5221, 0.7919, 0.7141], ["Hf", 0.146, 0.6421, 0.687], ["O", 0.5249, 0.5115, 0.9613], ["O", 0.678, 0.863, 0.9637], ["O", 0.5297, 0.7198, 0.8594], ["O", 0.2523, 0.7136, 0.8982], ["O", 0.9953, 0.4927, 0.9619], ["O", 0.5108, 0.9863, 0.656], ["O", 0.7559, 0.5106, 0.7794], ["O", 0.2177, 0.0442, 0.8559], ["O", 0.6299, 0.6194, 0.7111], ["O", 0.5593, 0.6144, 0.7709], ["Hf", 0.6855, 0.5703, 0.9317], ["O", 0.811, 0.0114, 0.898], ["O", 0.3382, 0.1749, 0.9638], ["O", 0.3332, 0.6744, 0.9602], ["O", 0.6151, 0.7001, 0.9125], ["O", 0.4678, 0.0369, 0.7073], ["O", 0.7904, 0.2616, 0.8479], ["O", 0.499, 0.9938, 0.9629], ["O", 0.1486, 0.3129, 0.6585], ["O", 0.1724, 0.5365, 0.8005], ["O", 0.6596, 0.3493, 0.7225], ["O", 0.3331, 0.147, 0.657], ["O", 0.976, 0.4979, 0.7153], ["O", 0.738, 0.9595, 0.7698], ["Hf", 0.0946, 0.4827, 0.7522], ["Sn", 0.553, 0.6248, 0.8181], ["O", 0.6605, 0.8268, 0.6599], ["O", 0.9902, 0.4945, 0.6584], ["O", 0.1849, 0.8312, 0.6577], ["O", 0.1694, 0.8484, 0.9633], ["O", 0.7081, 0.9853, 0.8395], ["Hf", 0.4231, 0.6667, 0.8975], ["Hf", 0.0206, 0.152, 0.6867], ["Hf", 0.0856, 0.8544, 0.7504], ["O", 0.495, 0.7649, 0.8032], ["O", 0.6816, 0.3296, 0.6586], ["O", 0.9732, 0.1712, 0.8099], ["O", 0.3816, 0.4544, 0.8346], ["O", 0.0717, 0.8522, 0.7981], ["Hf", 0.5192, 0.1356, 0.7484], ["O", 0.8313, 0.6742, 0.962], ["O", 0.6859, 0.3662, 0.961], ["O", 0.1596, 0.0972, 0.707], ["Sn", 0.3259, 0.8359, 0.9381], ["Sn", 0.5453, 0.8015, 0.759], ["Sn", 0.7704, 0.3649, 0.8055], ["O", 0.2462, 0.2088, 0.8146], ["O", 0.161, 0.1579, 0.9068], ["O", 0.9079, 0.7802, 0.7272], ["O", 0.0666, 0.7464, 0.8555]]}, "definitions": "The barrier for holes is the channel's valence edge less the insulator's, and that for electrons is the insulator's conduction edge less the channel's. By our own rule, the glass's valence edge passes over one filled level for every 20 anions, which in oxides usually puts it 0.2 to 0.7 eV under the highest, and with nitrogen can put it further. Its conduction edge passes over up to as many empty levels that are spread over fewer than ten atoms.", "run_times": ["r²SCAN and HSE06 on the channel's crystal (8 atoms): 8 s on 16 vCPUs (Intel Xeon).", "melt, quench and vibrations of the glass with PET-MAD, 6 runs (102 atoms): 1,607 to 2,035 s each on 4 vCPUs (AMD EPYC).", "r²SCAN relaxation of the glass in the DFT code, 6 runs (102 atoms): 215 to 489 s each on 16 vCPUs (AMD EPYC, Intel Xeon).", "levels of the glass in the DFT code, once with HSE06 and twice with dielectric-dependent PBE0, 6 runs (102 atoms): 404 to 1,233 s each on 16 vCPUs (AMD EPYC, Intel Xeon).", "melt and quench of the insulator on the channel with PET-MAD, 10 runs (279 atoms): 1,294 to 2,071 s each on 16 vCPUs (AMD EPYC).", "r²SCAN relaxation of the stack in the DFT code, 10 runs (375 atoms): 292 to 770 s each on 16 vCPUs (AMD EPYC, Intel Xeon)."]}